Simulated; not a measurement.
{"material": "Cu on β-Ga₂O₃(001)", "family": "contacts to zinc oxide and gallium oxide", "design": {"semiconductor": "beta-Ga2O3", "face": "(001)", "contact": "Cu"}, "name": "Cu on β-Ga₂O₃(001)", "semiconductor": "beta-Ga2O3", "semiconductor_face": "(001)", "contact": "Cu", "contact_structure": "fcc", "contact_space_group": "Fm-3m", "spin": "none, so any magnetic order is left out", "terminating_element": null, "segregated_element": null, "method": "Periodic cells of alternating semiconductor and contact, each with two interfaces and its own orientation of the contact, which takes the strain. The learned potential PET-MAD chose each cell's endings and arrangement. The DFT code then relaxed all but the semiconductor's middle in r²SCAN (PAW, 480 eV). A barrier joins r²SCAN's Fermi level to the bulk's HSE06 band edges through the electrostatic potential in that middle. It and the interface energy are means of the cell's two interfaces. The interface energy is against the bulk semiconductor and the strained contact, whose strain energy is the learned potential's, at the chemical potentials given, which are in the middle of any range that is left free, and against the pure element for any added atoms. That with no reservoir has each cell at the potentials that favour it least, of those that the two crystals allow. A relaxation has settled once its forces are under 0.12 eV/Å and the next step promises under 0.03 eV, or once they are under 0.35 eV/Å and two steps have gained under 0.03 eV.", "check_against_measurements": {"summary": "This method failed its comparison with measurements on such contacts. Against published electron barriers of 28 contacts on ZnO and β-Ga₂O₃, it was 0.57 eV off (root mean square), and 0.28 eV too low on average. The difference between two contacts was 0.75 eV off, which is worse than the 0.25 eV of predicting none, as it makes barriers vary with the metal far more than measured ones do. Compounds and interface energies are unchecked. That comparison came before the search was made to favour stoichiometric faces, and a rerun of most of its cases was still worse than predicting none. The calculated gaps of ZnO and β-Ga₂O₃ are only 2.50 and 4.19 eV, against a measured 3.35 (as quoted in Allen's thesis, University of Canterbury, 2008) and 4.88 (as quoted by Mock et al., Physical Review B 96, 245205, 2017), so hole barriers are probably too low. So these values are this method's, and aren't known to be a real contact's.", "properties": {}}, "notes": ["every interface is clean and at 0 K; the search lets the outer 3 to 4 Å of each crystal mix, which for a reactive metal can take up most or all of the contact, as that may be only 11 Å thick", "the search is short and can miss the lowest arrangement, and the barriers have no image lowering or band bending", "the k-mesh is shifted to leave out the zone's centre, so states at a band's very edge aren't sampled; a negative barrier means that the Fermi level lies in the band, and its size is rough", "in choosing the cells, any more or less O than a stoichiometric face has was priced at whichever end of the semiconductor's range of chemical potentials favours it least"], "caution": "Some of these results are doubtful; see the notes after them.", "electron_barrier_eV": 1.39, "hole_barrier_eV": 2.8, "hse06_band_gap_eV": 4.19, "interface_energy_J_per_m2": 2.0, "interface_energy_with_no_reservoir_J_per_m2": 2.0, "values_are": "means over the cells", "cells_without_a_result": 0, "barrier_standard_error_eV": 0.14, "barrier_standard_error_is": "from the 0.27 eV by which such a contact's cells usually scatter", "chemical_potentials_against_the_elements_eV": {"Ga": -2.61, "O": -1.74, "Cu": 0.0}, "cells": [{"contact_face": "(100)", "contact_strains_percent": [1.4, -4.3], "area_angstrom2": 74.5, "formula": "Cu96Ga64O96", "electron_barrier_eV": 1.38, "hole_barrier_eV": 2.8, "interface_energy_J_per_m2": 1.86, "k_mesh": [4, 4, 1], "largest_force_eV_per_angstrom": 0.094, "relaxation_settled": true, "thickest_mixed_layer_angstrom": 0.0, "contact_atoms": 96, "contact_atoms_over_3.6_angstrom_from_the_semiconductors": 72, "structure_from_the_learned_potential": {"lattice_angstrom": [[4.557, 6.128, 0.0], [-7.596, 6.128, 0.0], [0.903, -0.664, 37.505]], "species": ["Cu", "Cu", "Cu", "Cu", "Cu", "Cu", "Cu", "Cu", "Cu", "Cu", "Cu", "Cu", "Cu", "Cu", "Cu", "Cu", "Cu", "Cu", "Cu", "Cu", "Cu", "Cu", "Cu", "Cu", "O", "O", "O", "O", "Ga", "Ga", "Ga", "Ga", "O", "O", "O", "O", "Ga", "Ga", "Ga", "Ga", "O", "O", "O", "O", "O", "O", "O", "O", "Ga", "Ga", "Ga", "Ga", "O", "O", "O", "O", "Ga", "Ga", "Ga", "Ga", "O", "O", "O", "O", "O", "O", "O", "O", "Ga", "Ga", "Ga", "Ga", "O", "O", "O", "O", "Ga", "Ga", "Ga", "Ga", "O", "O", "O", "O", "O", "O", "O", "O", "Ga", "Ga", "Ga", "Ga", "O", "O", "O", "O", "Ga", "Ga", "Ga", "Ga", "O", "O", "O", "O", "O", "O", "O", "O", "Ga", "Ga", "Ga", "Ga", "O", "O", "O", "O", "Ga", "Ga", "Ga", "Ga", "O", "O", "O", "O", "O", "O", "O", "O", "Ga", "Ga", "Ga", "Ga", "O", "O", "O", "O", "Ga", "Ga", "Ga", "Ga", "O", "O", "O", "O", "O", "O", "O", "O", "Ga", "Ga", "Ga", "Ga", "O", "O", "O", "O", "Ga", "Ga", "Ga", "Ga", "O", "O", "O", "O", "O", "O", "O", "O", "Ga", "Ga", "Ga", "Ga", "O", "O", "O", "O", "Ga", "Ga", "Ga", "Ga", "O", "O", "O", "O", "Cu", "Cu", "Cu", "Cu", "Cu", "Cu", "Cu", "Cu", "Cu", "Cu", "Cu", "Cu", "Cu", "Cu", "Cu", "Cu", "Cu", "Cu", "Cu", "Cu", "Cu", "Cu", "Cu", "Cu", "Cu", "Cu", "Cu", "Cu", "Cu", "Cu", "Cu", "Cu", "Cu", "Cu", "Cu", "Cu", "Cu", "Cu", "Cu", "Cu", "Cu", "Cu", "Cu", "Cu", "Cu", "Cu", "Cu", "Cu", "Cu", "Cu", "Cu", "Cu", "Cu", "Cu", "Cu", "Cu", "Cu", "Cu", "Cu", "Cu", "Cu", "Cu", "Cu", "Cu", "Cu", "Cu", "Cu", "Cu", "Cu", "Cu", "Cu", "Cu"], "cartesian_positions_angstrom": [[2.943, 4.524, -14.22], [-0.561, 3.92, -14.215], [-2.103, 1.853, -14.216], [1.414, 2.434, -14.202], [-0.116, 0.434, -14.199], [0.951, 5.975, -14.198], [-4.321, 7.006, -14.183], [-2.817, 9.039, -14.175], [-2.497, 5.401, -14.163], [-4.056, 3.339, -14.163], [-5.834, 4.995, -14.154], [-0.992, 7.427, -14.167], [-2.358, 3.534, -12.472], [1.27, 4.231, -12.468], [2.728, 6.346, -12.451], [-5.999, 6.84, -12.425], [-1.181, 9.317, -12.374], [-2.652, 7.21, -12.38], [-4.451, 8.905, -12.338], [-0.289, 2.31, -12.335], [-2.987, 10.901, -12.304], [0.614, 7.643, -12.281], [-0.805, 5.405, -12.24], [-4.151, 5.086, -12.126], [-0.012, 6.396, -10.745], [-3.086, 6.281, -10.728], [-6.085, 6.223, -10.649], [3.038, 6.211, -10.616], [-3.018, 9.562, -10.213], [1.522, 3.406, -10.214], [-1.531, 3.402, -10.201], [0.024, 9.543, -10.192], [-0.007, 2.352, -9.935], [-4.546, 8.511, -9.89], [-1.518, 8.523, -9.844], [1.518, 8.493, -9.828], [-1.528, 6.61, -9.496], [-0.006, 0.443, -9.479], [-4.572, 6.601, -9.476], [1.52, 6.571, -9.479], [-1.515, 4.708, -8.872], [1.487, 4.678, -8.843], [-4.543, 4.694, -8.824], [-3.036, 10.805, -8.809], [-3.035, 6.756, -8.121], [-0.001, 6.746, -8.114], [-6.077, 6.753, -8.098], [3.038, 6.737, -8.085], [-0.003, 4.843, -7.42], [-3.044, 4.848, -7.414], [-1.519, 10.971, -7.407], [3.041, 4.843, -7.406], [-0.007, 2.933, -7.138], [-4.558, 9.063, -7.118], [-3.036, 2.942, -7.104], [-1.514, 9.065, -7.101], [0.004, 8.077, -6.795], [-3.036, 8.084, -6.795], [-1.522, 1.95, -6.788], [-6.081, 8.086, -6.79], [-3.036, 11.341, -6.26], [-4.558, 5.222, -6.264], [1.514, 5.202, -6.269], [-1.521, 5.207, -6.275], [0.001, 7.603, -5.028], [-1.518, 1.48, -5.024], [-3.039, 7.608, -5.03], [-6.079, 7.614, -5.027], [-3.038, 10.878, -4.484], [-4.557, 4.751, -4.484], [1.519, 4.751, -4.484], [-1.519, 4.751, -4.484], [0.0, 3.757, -4.196], [-4.557, 9.885, -4.196], [-3.038, 3.757, -4.196], [-1.519, 9.885, -4.196], [0.0, 1.848, -3.866], [-4.557, 7.976, -3.866], [1.519, 7.976, -3.866], [-1.519, 7.976, -3.866], [-3.038, 12.213, -3.178], [-4.557, 6.085, -3.178], [1.519, 6.085, -3.178], [-1.519, 6.085, -3.178], [0.0, 8.141, -2.462], [-1.519, 2.013, -2.462], [-3.038, 8.141, -2.462], [-6.076, 8.141, -2.462], [0.0, 6.251, -1.775], [3.038, 6.251, -1.775], [-3.038, 6.251, -1.775], [-6.076, 6.251, -1.775], [0.0, 4.341, -1.445], [3.038, 4.341, -1.445], [-3.038, 4.341, -1.445], [-1.519, 10.469, -1.445], [0.0, 9.476, -1.156], [-1.519, 3.348, -1.156], [-3.038, 9.476, -1.156], [1.519, 3.348, -1.156], [0.0, 0.476, -0.616], [-4.557, 6.604, -0.616], [1.519, 6.604, -0.616], [-1.519, 6.604, -0.616], [0.0, 9.008, 0.616], [-1.519, 2.88, 0.616], [-3.038, 9.008, 0.616], [1.519, 2.88, 0.616], [0.0, 0.008, 1.156], [-4.557, 6.136, 1.156], [1.519, 6.136, 1.156], [-1.519, 6.136, 1.156], [0.0, 5.143, 1.445], [3.038, 5.143, 1.445], [-3.038, 5.143, 1.445], [-6.076, 5.143, 1.445], [0.0, 3.233, 1.775], [-4.557, 9.361, 1.775], [-3.038, 3.233, 1.775], [-1.519, 9.361, 1.775], [0.0, 1.343, 2.462], [-4.557, 7.471, 2.462], [1.519, 7.471, 2.462], [-1.519, 7.471, 2.462], [0.0, 9.527, 3.178], [-1.519, 3.399, 3.178], [-3.038, 9.527, 3.178], [1.519, 3.399, 3.178], [0.0, 7.636, 3.866], [-1.519, 1.509, 3.866], [-3.038, 7.636, 3.866], [-6.076, 7.636, 3.866], [0.0, 5.727, 4.196], [3.038, 5.727, 4.196], [-3.038, 5.727, 4.196], [-6.076, 5.727, 4.196], [-4.557, 4.734, 4.484], [-1.519, 4.734, 4.484], [-3.038, 10.861, 4.484], [1.519, 4.734, 4.484], [-0.0, 1.878, 5.024], [-4.559, 8.011, 5.028], [1.522, 8.0, 5.027], [-1.518, 8.006, 5.03], [-4.558, 4.264, 6.264], [-1.522, 4.274, 6.26], [-3.037, 10.408, 6.275], [1.524, 4.285, 6.269], [0.004, 1.408, 6.788], [1.525, 7.527, 6.79], [-4.561, 7.536, 6.794], [-1.52, 7.529, 6.795], [-3.043, 6.548, 7.1], [-6.078, 6.543, 7.103], [0.002, 6.551, 7.119], [3.047, 6.553, 7.138], [-0.004, 4.643, 7.406], [-3.039, 4.641, 7.408], [-1.514, 10.765, 7.414], [3.04, 4.642, 7.42], [0.001, 2.749, 8.084], [-3.037, 2.732, 8.098], [-4.557, 8.867, 8.113], [-1.523, 8.857, 8.121], [-1.523, 4.808, 8.811], [-4.574, 4.79, 8.824], [1.548, 4.808, 8.842], [-3.045, 10.905, 8.871], [1.518, 2.913, 9.478], [0.014, 9.011, 9.478], [-1.514, 2.915, 9.481], [-3.031, 9.004, 9.496], [-6.073, 7.118, 9.828], [-3.037, 7.09, 9.841], [-0.009, 7.101, 9.896], [3.048, 7.131, 9.943], [-4.578, 6.072, 10.188], [-3.022, 12.21, 10.199], [1.52, 6.078, 10.214], [-1.539, 6.052, 10.214], [0.002, 3.268, 10.615], [-3.031, 3.258, 10.645], [-1.474, 9.333, 10.728], [-4.546, 9.217, 10.744], [-4.979, 4.408, 12.129], [-3.767, 10.218, 12.239], [-5.183, 7.977, 12.283], [-1.237, 1.071, 12.33], [-0.113, 6.727, 12.334], [-1.577, 4.732, 12.318], [-3.391, 6.302, 12.374], [-1.92, 8.41, 12.38], [-3.124, 2.667, 12.426], [0.31, 3.168, 12.451], [-6.771, 5.959, 12.473], [1.762, 5.273, 12.476], [-3.578, 8.196, 14.166], [-5.073, 6.156, 14.164], [-2.075, 10.221, 14.162], [-3.293, 4.502, 14.157], [-1.751, 6.587, 14.173], [-0.247, 8.621, 14.182], [2.079, 3.525, 14.199], [-1.409, 2.941, 14.199], [1.618, 7.07, 14.202], [0.574, 1.52, 14.212], [3.59, 5.584, 14.213], [0.089, 4.979, 14.224], [-3.103, 2.726, 16.023], [-1.179, 1.204, 16.027], [-6.821, 5.862, 16.007], [-4.956, 4.314, 16.002], [-0.067, 6.805, 16.026], [1.854, 5.299, 16.013], [-3.797, 9.946, 16.013], [-1.918, 8.397, 16.017], [-1.599, 4.762, 16.013], [0.335, 3.252, 16.032], [-5.303, 7.895, 16.023], [-3.425, 6.349, 16.016], [1.658, 7.071, 17.842], [3.591, 5.576, 17.838], [-2.095, 10.193, 17.838], [-0.23, 8.621, 17.837], [0.137, 5.027, 17.841], [2.07, 3.536, 17.841], [-3.613, 8.148, 17.843], [-1.749, 6.575, 17.846], [-1.382, 2.987, 17.842], [0.552, 1.492, 17.843], [-5.131, 6.103, 17.842], [-3.27, 4.534, 17.844], [1.861, 5.3, 19.663], [-3.8, 9.937, 19.663], [-1.916, 8.386, 19.658], [-0.052, 6.814, 19.66], [0.341, 3.26, 19.666], [-5.321, 7.894, 19.662], [-3.435, 6.341, 19.666], [-1.571, 4.77, 19.666], [-1.178, 1.217, 19.662], [-6.839, 5.849, 19.662], [-4.953, 4.3, 19.66], [-3.092, 2.731, 19.662], [2.08, 3.539, 21.492], [-3.596, 8.16, 21.477], [-1.749, 6.564, 21.487], [0.132, 5.018, 21.49], [0.555, 1.506, 21.477], [-5.118, 6.11, 21.48], [-3.269, 4.52, 21.502], [-1.402, 2.972, 21.496], [3.598, 5.585, 21.472], [-2.065, 10.201, 21.491], [-0.241, 8.612, 21.488], [1.637, 7.067, 21.481]]}, "structure_relaxed_in_r2scan": {"lattice_angstrom": [[4.557, 6.128, 0.0], [-7.596, 6.128, 0.0], [0.903, -0.651, 37.515]], "species": ["Cu", "Cu", "Cu", "Cu", "Cu", "Cu", "Cu", "Cu", "Cu", "Cu", "Cu", "Cu", "Cu", "Cu", "Cu", "Cu", "Cu", "Cu", "Cu", "Cu", "Cu", "Cu", "Cu", "Cu", "O", "O", "O", "O", "Ga", "Ga", "Ga", "Ga", "O", "O", "O", "O", "Ga", "Ga", "Ga", "Ga", "O", "O", "O", "O", "O", "O", "O", "O", "Ga", "Ga", "Ga", "Ga", "O", "O", "O", "O", "Ga", "Ga", "Ga", "Ga", "O", "O", "O", "O", "O", "O", "O", "O", "Ga", "Ga", "Ga", "Ga", "O", "O", "O", "O", "Ga", "Ga", "Ga", "Ga", "O", "O", "O", "O", "O", "O", "O", "O", "Ga", "Ga", "Ga", "Ga", "O", "O", "O", "O", "Ga", "Ga", "Ga", "Ga", "O", "O", "O", "O", "O", "O", "O", "O", "Ga", "Ga", "Ga", "Ga", "O", "O", "O", "O", "Ga", "Ga", "Ga", "Ga", "O", "O", "O", "O", "O", "O", "O", "O", "Ga", "Ga", "Ga", "Ga", "O", "O", "O", "O", "Ga", "Ga", "Ga", "Ga", "O", "O", "O", "O", "O", "O", "O", "O", "Ga", "Ga", "Ga", "Ga", "O", "O", "O", "O", "Ga", "Ga", "Ga", "Ga", "O", "O", "O", "O", "O", "O", "O", "O", "Ga", "Ga", "Ga", "Ga", "O", "O", "O", "O", "Ga", "Ga", "Ga", "Ga", "O", "O", "O", "O", "Cu", "Cu", "Cu", "Cu", "Cu", "Cu", "Cu", "Cu", "Cu", "Cu", "Cu", "Cu", "Cu", "Cu", "Cu", "Cu", "Cu", "Cu", "Cu", "Cu", "Cu", "Cu", "Cu", "Cu", "Cu", "Cu", "Cu", "Cu", "Cu", "Cu", "Cu", "Cu", "Cu", "Cu", "Cu", "Cu", "Cu", "Cu", "Cu", "Cu", "Cu", "Cu", "Cu", "Cu", "Cu", "Cu", "Cu", "Cu", "Cu", "Cu", "Cu", "Cu", "Cu", "Cu", "Cu", "Cu", "Cu", "Cu", "Cu", "Cu", "Cu", "Cu", "Cu", "Cu", "Cu", "Cu", "Cu", "Cu", "Cu", "Cu", "Cu", "Cu"], "cartesian_positions_angstrom": [[2.941, 4.532, -14.242], [-0.574, 3.92, -14.217], [-2.099, 1.836, -14.212], [1.412, 2.434, -14.201], [-0.114, 0.43, -14.206], [0.947, 5.968, -14.204], [-4.326, 6.995, -14.178], [-2.821, 9.029, -14.183], [-2.512, 5.387, -14.162], [-4.065, 3.319, -14.178], [-5.827, 4.993, -14.174], [-1.007, 7.398, -14.17], [-2.397, 3.501, -12.46], [1.276, 4.255, -12.477], [2.743, 6.341, -12.439], [-6.024, 6.813, -12.422], [-1.176, 9.311, -12.383], [-2.661, 7.209, -12.373], [-4.471, 8.893, -12.36], [-0.292, 2.325, -12.357], [-2.992, 10.874, -12.351], [0.589, 7.599, -12.306], [-0.824, 5.404, -12.246], [-4.154, 5.109, -12.157], [-0.018, 6.381, -10.72], [-3.074, 6.295, -10.7], [-6.069, 6.267, -10.623], [3.034, 6.246, -10.596], [-3.009, 9.572, -10.23], [1.533, 3.42, -10.236], [-1.531, 3.414, -10.21], [0.021, 9.55, -10.202], [-0.001, 2.369, -9.942], [-4.537, 8.528, -9.877], [-1.516, 8.53, -9.819], [1.517, 8.507, -9.81], [-1.528, 6.621, -9.494], [-0.001, 0.462, -9.487], [-4.563, 6.623, -9.475], [1.516, 6.586, -9.484], [-1.513, 4.714, -8.848], [1.496, 4.688, -8.828], [-4.542, 4.705, -8.81], [-3.028, 10.82, -8.803], [-3.033, 6.768, -8.101], [-0.0, 6.755, -8.1], [-6.074, 6.768, -8.084], [3.039, 6.752, -8.073], [-0.0, 4.856, -7.429], [-3.042, 4.862, -7.424], [-1.516, 10.99, -7.42], [3.044, 4.86, -7.422], [-0.006, 2.948, -7.116], [-4.557, 9.082, -7.095], [-3.036, 2.958, -7.076], [-1.512, 9.084, -7.074], [0.005, 8.092, -6.797], [-3.034, 8.102, -6.796], [-1.521, 1.964, -6.79], [-6.078, 8.103, -6.791], [-3.035, 11.34, -6.253], [-4.555, 5.222, -6.254], [1.517, 5.201, -6.261], [-1.519, 5.207, -6.264], [0.001, 7.619, -5.022], [-1.518, 1.496, -5.018], [-3.039, 7.624, -5.023], [-6.078, 7.63, -5.02], [-3.038, 10.878, -4.484], [-4.557, 4.751, -4.484], [1.519, 4.751, -4.484], [-1.519, 4.751, -4.484], [0.0, 3.757, -4.196], [-4.557, 9.885, -4.196], [-3.038, 3.757, -4.196], [-1.519, 9.885, -4.196], [0.0, 1.848, -3.866], [-4.557, 7.976, -3.866], [1.519, 7.976, -3.866], [-1.519, 7.976, -3.866], [-3.038, 12.213, -3.178], [-4.557, 6.085, -3.178], [1.519, 6.085, -3.178], [-1.519, 6.085, -3.178], [0.0, 8.141, -2.462], [-1.519, 2.013, -2.462], [-3.038, 8.141, -2.462], [-6.076, 8.141, -2.462], [0.0, 6.251, -1.775], [3.038, 6.251, -1.775], [-3.038, 6.251, -1.775], [-6.076, 6.251, -1.775], [0.0, 4.341, -1.445], [3.038, 4.341, -1.445], [-3.038, 4.341, -1.445], [-1.519, 10.469, -1.445], [0.0, 9.476, -1.156], [-1.519, 3.348, -1.156], [-3.038, 9.476, -1.156], [1.519, 3.348, -1.156], [0.0, 0.476, -0.616], [-4.557, 6.604, -0.616], [1.519, 6.604, -0.616], [-1.519, 6.604, -0.616], [0.0, 9.008, 0.616], [-1.519, 2.88, 0.616], [-3.038, 9.008, 0.616], [1.519, 2.88, 0.616], [0.0, 0.008, 1.156], [-4.557, 6.136, 1.156], [1.519, 6.136, 1.156], [-1.519, 6.136, 1.156], [0.0, 5.143, 1.445], [3.038, 5.143, 1.445], [-3.038, 5.143, 1.445], [-6.076, 5.143, 1.445], [0.0, 3.233, 1.775], [-4.557, 9.361, 1.775], [-3.038, 3.233, 1.775], [-1.519, 9.361, 1.775], [0.0, 1.343, 2.462], [-4.557, 7.471, 2.462], [1.519, 7.471, 2.462], [-1.519, 7.471, 2.462], [0.0, 9.527, 3.178], [-1.519, 3.399, 3.178], [-3.038, 9.527, 3.178], [1.519, 3.399, 3.178], [0.0, 7.636, 3.866], [-1.519, 1.509, 3.866], [-3.038, 7.636, 3.866], [-6.076, 7.636, 3.866], [0.0, 5.727, 4.196], [3.038, 5.727, 4.196], [-3.038, 5.727, 4.196], [-6.076, 5.727, 4.196], [-4.557, 4.734, 4.484], [-1.519, 4.734, 4.484], [-3.038, 10.861, 4.484], [1.519, 4.734, 4.484], [-0.001, 1.862, 5.017], [-4.559, 7.995, 5.022], [1.521, 7.983, 5.02], [-1.519, 7.989, 5.023], [-4.56, 4.263, 6.254], [-1.523, 4.273, 6.253], [-3.039, 10.406, 6.264], [1.521, 4.284, 6.261], [0.001, 1.395, 6.79], [1.52, 7.512, 6.791], [-4.563, 7.523, 6.797], [-1.523, 7.513, 6.796], [-3.046, 6.531, 7.075], [-6.079, 6.529, 7.077], [-0.002, 6.533, 7.095], [3.043, 6.539, 7.116], [-0.006, 4.627, 7.421], [-3.042, 4.625, 7.419], [-1.516, 10.754, 7.422], [3.038, 4.631, 7.429], [-0.002, 2.736, 8.072], [-3.042, 2.719, 8.083], [-4.558, 8.86, 8.099], [-1.526, 8.848, 8.101], [-1.53, 4.796, 8.802], [-4.574, 4.782, 8.809], [1.541, 4.8, 8.827], [-3.045, 10.901, 8.846], [1.521, 2.901, 9.483], [0.004, 8.993, 9.474], [-1.52, 2.898, 9.486], [-3.031, 8.995, 9.493], [-6.077, 7.108, 9.809], [-3.044, 7.085, 9.818], [-0.022, 7.087, 9.876], [3.038, 7.12, 9.941], [-4.581, 6.066, 10.2], [-3.029, 12.201, 10.208], [1.503, 6.068, 10.235], [-1.551, 6.044, 10.229], [0.003, 3.242, 10.594], [-3.047, 3.222, 10.621], [-1.486, 9.322, 10.699], [-4.541, 9.235, 10.719], [-4.968, 4.382, 12.156], [-3.739, 10.216, 12.243], [-5.154, 8.021, 12.304], [-1.231, 1.043, 12.355], [-0.091, 6.728, 12.358], [-1.572, 4.748, 12.352], [-3.389, 6.309, 12.382], [-1.903, 8.41, 12.372], [-3.096, 2.681, 12.421], [0.29, 3.156, 12.437], [-6.724, 5.99, 12.459], [1.758, 5.24, 12.478], [-3.558, 8.222, 14.168], [-5.057, 6.173, 14.177], [-2.053, 10.232, 14.16], [-3.295, 4.5, 14.173], [-1.744, 6.591, 14.181], [-0.238, 8.625, 14.176], [2.085, 3.526, 14.202], [-1.41, 2.937, 14.204], [1.621, 7.061, 14.199], [0.574, 1.53, 14.209], [3.606, 5.574, 14.215], [0.092, 4.963, 14.24], [-3.107, 2.719, 16.038], [-1.182, 1.2, 16.021], [-6.809, 5.874, 16.008], [-4.952, 4.321, 16.007], [-0.061, 6.802, 16.021], [1.861, 5.296, 16.013], [-3.788, 9.954, 16.022], [-1.906, 8.404, 16.027], [-1.599, 4.76, 16.015], [0.334, 3.248, 16.051], [-5.298, 7.906, 16.024], [-3.412, 6.362, 16.017], [1.656, 7.063, 17.848], [3.597, 5.582, 17.841], [-2.085, 10.209, 17.845], [-0.232, 8.618, 17.839], [0.134, 5.027, 17.842], [2.076, 3.544, 17.845], [-3.609, 8.156, 17.84], [-1.743, 6.576, 17.849], [-1.387, 2.981, 17.84], [0.552, 1.491, 17.844], [-5.119, 6.114, 17.843], [-3.268, 4.539, 17.846], [1.859, 5.298, 19.667], [-3.795, 9.942, 19.671], [-1.918, 8.392, 19.663], [-0.052, 6.813, 19.672], [0.337, 3.26, 19.671], [-5.316, 7.906, 19.665], [-3.43, 6.35, 19.673], [-1.577, 4.76, 19.668], [-1.175, 1.223, 19.669], [-6.831, 5.861, 19.672], [-4.951, 4.302, 19.666], [-3.1, 2.727, 19.669], [2.075, 3.546, 21.499], [-3.6, 8.168, 21.492], [-1.756, 6.564, 21.485], [0.126, 5.016, 21.491], [0.56, 1.515, 21.492], [-5.111, 6.123, 21.475], [-3.268, 4.52, 21.505], [-1.41, 2.968, 21.505], [3.601, 5.594, 21.461], [-2.062, 10.21, 21.497], [-0.25, 8.607, 21.495], [1.637, 7.064, 21.488]]}}, {"contact_face": "(100)", "contact_strains_percent": [1.7, -4.6], "area_angstrom2": 55.9, "formula": "Cu72Ga48O72", "electron_barrier_eV": 1.36, "hole_barrier_eV": 2.82, "interface_energy_J_per_m2": 1.88, "k_mesh": [4, 4, 1], "largest_force_eV_per_angstrom": 0.103, "relaxation_settled": true, "thickest_mixed_layer_angstrom": 0.0, "contact_atoms": 72, "contact_atoms_over_3.6_angstrom_from_the_semiconductors": 54, "structure_from_the_learned_potential": {"lattice_angstrom": [[4.557, 6.128, 0.0], [-4.557, 6.128, 0.0], [0.693, -4.943, 37.515]], "species": ["Cu", "Cu", "Cu", "Cu", "Cu", "Cu", "Cu", "Cu", "Cu", "Cu", "Cu", "Cu", "Cu", "Cu", "Cu", "Cu", "Cu", "Cu", "O", "O", "O", "Ga", "Ga", "Ga", "O", "O", "O", "Ga", "Ga", "Ga", "O", "O", "O", "O", "O", "O", "Ga", "Ga", "Ga", "O", "O", "O", "Ga", "Ga", "Ga", "O", "O", "O", "O", "O", "O", "Ga", "Ga", "Ga", "O", "O", "O", "Ga", "Ga", "Ga", "O", "O", "O", "O", "O", "O", "Ga", "Ga", "Ga", "O", "O", "O", "Ga", "Ga", "Ga", "O", "O", "O", "O", "O", "O", "Ga", "Ga", "Ga", "O", "O", "O", "Ga", "Ga", "Ga", "O", "O", "O", "O", "O", "O", "Ga", "Ga", "Ga", "O", "O", "O", "Ga", "Ga", "Ga", "O", "O", "O", "O", "O", "O", "Ga", "Ga", "Ga", "O", "O", "O", "Ga", "Ga", "Ga", "O", "O", "O", "O", "O", "O", "Ga", "Ga", "Ga", "O", "O", "O", "Ga", "Ga", "Ga", "O", "O", "O", "Cu", "Cu", "Cu", "Cu", "Cu", "Cu", "Cu", "Cu", "Cu", "Cu", "Cu", "Cu", "Cu", "Cu", "Cu", "Cu", "Cu", "Cu", "Cu", "Cu", "Cu", "Cu", "Cu", "Cu", "Cu", "Cu", "Cu", "Cu", "Cu", "Cu", "Cu", "Cu", "Cu", "Cu", "Cu", "Cu", "Cu", "Cu", "Cu", "Cu", "Cu", "Cu", "Cu", "Cu", "Cu", "Cu", "Cu", "Cu", "Cu", "Cu", "Cu", "Cu", "Cu", "Cu"], "cartesian_positions_angstrom": [[2.544, 8.03, -14.245], [-0.492, 3.991, -14.223], [1.035, 6.042, -14.211], [3.122, 4.745, -14.194], [1.581, 2.645, -14.188], [-2.536, 5.317, -14.17], [0.062, 0.633, -14.171], [0.481, 9.368, -14.161], [-1.022, 7.325, -14.156], [-2.361, 3.487, -12.47], [2.883, 6.499, -12.435], [1.387, 4.401, -12.434], [-2.748, 7.096, -12.399], [-1.223, 9.175, -12.372], [-0.165, 2.487, -12.319], [0.637, 7.585, -12.284], [-0.82, 5.354, -12.211], [0.336, 11.108, -12.165], [-0.008, 6.379, -10.743], [-3.085, 6.238, -10.711], [3.035, 6.222, -10.601], [1.538, 3.424, -10.224], [0.021, 9.54, -10.191], [-1.526, 3.408, -10.199], [0.006, 2.37, -9.93], [-1.52, 8.514, -9.85], [1.522, 8.496, -9.832], [-1.532, 6.603, -9.499], [-0.011, 0.463, -9.473], [1.519, 6.577, -9.471], [-1.509, 4.707, -8.862], [1.493, 4.685, -8.836], [0.01, 10.809, -8.812], [-3.038, 6.755, -8.118], [-0.003, 6.748, -8.116], [3.041, 6.742, -8.078], [-0.001, 4.843, -7.418], [-3.044, 4.846, -7.412], [3.04, 4.847, -7.404], [-0.004, 2.932, -7.134], [-1.518, 9.069, -7.108], [1.52, 9.069, -7.1], [0.001, 8.08, -6.797], [-3.039, 8.085, -6.796], [3.036, 8.082, -6.783], [-1.52, 5.205, -6.274], [0.003, 11.346, -6.26], [1.515, 5.207, -6.266], [3.039, 7.607, -5.021], [0.0, 7.605, -5.03], [-3.04, 7.61, -5.031], [-1.519, 4.751, -4.484], [0.0, 10.878, -4.484], [1.519, 4.751, -4.484], [-1.519, 9.885, -4.196], [0.0, 3.757, -4.196], [1.519, 9.885, -4.196], [-1.519, 7.976, -3.866], [0.0, 1.848, -3.866], [1.519, 7.976, -3.866], [-1.519, 6.085, -3.178], [0.0, 12.213, -3.178], [1.519, 6.085, -3.178], [3.038, 8.141, -2.462], [0.0, 8.141, -2.462], [-3.038, 8.141, -2.462], [3.038, 6.251, -1.775], [0.0, 6.251, -1.775], [-3.038, 6.251, -1.775], [3.038, 4.341, -1.445], [0.0, 4.341, -1.445], [-3.038, 4.341, -1.445], [-1.519, 3.348, -1.156], [0.0, 9.476, -1.156], [1.519, 3.348, -1.156], [-1.519, 6.604, -0.616], [0.0, 0.476, -0.616], [1.519, 6.604, -0.616], [-1.519, 2.88, 0.616], [0.0, 9.008, 0.616], [1.519, 2.88, 0.616], [-1.519, 6.136, 1.156], [0.0, 0.008, 1.156], [1.519, 6.136, 1.156], [3.038, 5.143, 1.445], [0.0, 5.143, 1.445], [-3.038, 5.143, 1.445], [-1.519, 9.361, 1.775], [0.0, 3.233, 1.775], [1.519, 9.361, 1.775], [-1.519, 7.471, 2.462], [0.0, 1.343, 2.462], [1.519, 7.471, 2.462], [-1.519, 3.399, 3.178], [0.0, 9.527, 3.178], [1.519, 3.399, 3.178], [3.038, 7.636, 3.866], [0.0, 7.636, 3.866], [-3.038, 7.636, 3.866], [3.038, 5.727, 4.196], [0.0, 5.727, 4.196], [-3.038, 5.727, 4.196], [-1.519, 4.734, 4.484], [0.0, 10.861, 4.484], [1.519, 4.734, 4.484], [-1.52, 8.007, 5.021], [0.002, 1.876, 5.031], [1.519, 8.009, 5.03], [-1.519, 4.281, 6.274], [0.004, 10.408, 6.267], [1.516, 4.267, 6.26], [-1.516, 7.531, 6.782], [0.002, 1.401, 6.797], [1.52, 7.532, 6.796], [-0.0, 6.543, 7.099], [3.039, 6.544, 7.106], [-3.033, 6.553, 7.135], [3.034, 4.638, 7.404], [0.005, 4.639, 7.412], [-3.039, 4.642, 7.419], [-1.522, 8.871, 8.076], [1.522, 8.865, 8.112], [0.0, 2.731, 8.119], [1.506, 4.803, 8.813], [0.022, 10.928, 8.836], [-1.53, 4.779, 8.863], [0.001, 9.036, 9.469], [1.529, 2.894, 9.474], [-1.509, 2.883, 9.499], [0.0, 7.115, 9.829], [3.043, 7.098, 9.847], [-3.043, 7.114, 9.938], [1.502, 6.077, 10.185], [-1.508, 6.079, 10.196], [-0.017, 12.187, 10.224], [-1.514, 9.385, 10.596], [0.045, 3.249, 10.711], [1.524, 9.228, 10.74], [1.149, 4.514, 12.162], [-2.254, 4.121, 12.223], [0.849, 8.021, 12.283], [-2.887, 7.036, 12.316], [2.712, 6.439, 12.374], [-0.321, 2.394, 12.397], [-1.374, 9.16, 12.436], [0.121, 11.246, 12.448], [-0.716, 5.992, 12.476], [2.51, 8.291, 14.154], [1.007, 6.247, 14.161], [1.436, 2.743, 14.166], [-0.534, 4.17, 14.173], [-0.083, 0.733, 14.192], [0.463, 9.585, 14.208], [2.935, 4.758, 14.203], [-2.57, 5.514, 14.221], [-1.047, 7.6, 14.235], [2.738, 6.532, 16.01], [-0.303, 2.451, 16.019], [-2.32, 3.817, 16.021], [0.196, 11.292, 16.012], [1.206, 4.491, 16.005], [-0.79, 5.866, 16.015], [-2.839, 7.207, 16.03], [0.731, 7.9, 16.032], [-1.326, 9.253, 16.049], [2.49, 8.237, 17.845], [-0.553, 4.153, 17.844], [-2.577, 5.51, 17.845], [-0.048, 0.742, 17.842], [0.97, 6.19, 17.847], [-1.057, 7.552, 17.848], [1.467, 2.79, 17.847], [0.462, 9.599, 17.849], [2.99, 4.834, 17.846], [-2.321, 3.813, 19.672], [-0.802, 5.849, 19.668], [-2.831, 7.212, 19.664], [-0.302, 2.446, 19.669], [0.721, 7.893, 19.668], [-1.312, 9.259, 19.666], [1.218, 4.492, 19.666], [0.208, 11.302, 19.668], [2.741, 6.531, 19.67], [-2.563, 5.522, 21.504], [-1.042, 7.558, 21.464], [1.455, 2.782, 21.48], [-0.551, 4.152, 21.505], [0.473, 9.609, 21.483], [2.977, 4.817, 21.496], [0.981, 6.19, 21.51], [-0.051, 0.737, 21.491], [2.491, 8.232, 21.498]]}, "structure_relaxed_in_r2scan": {"lattice_angstrom": [[4.557, 6.128, 0.0], [-4.557, 6.128, 0.0], [0.669, -4.984, 37.556]], "species": ["Cu", "Cu", "Cu", "Cu", "Cu", "Cu", "Cu", "Cu", "Cu", "Cu", "Cu", "Cu", "Cu", "Cu", "Cu", "Cu", "Cu", "Cu", "O", "O", "O", "Ga", "Ga", "Ga", "O", "O", "O", "Ga", "Ga", "Ga", "O", "O", "O", "O", "O", "O", "Ga", "Ga", "Ga", "O", "O", "O", "Ga", "Ga", "Ga", "O", "O", "O", "O", "O", "O", "Ga", "Ga", "Ga", "O", "O", "O", "Ga", "Ga", "Ga", "O", "O", "O", "O", "O", "O", "Ga", "Ga", "Ga", "O", "O", "O", "Ga", "Ga", "Ga", "O", "O", "O", "O", "O", "O", "Ga", "Ga", "Ga", "O", "O", "O", "Ga", "Ga", "Ga", "O", "O", "O", "O", "O", "O", "Ga", "Ga", "Ga", "O", "O", "O", "Ga", "Ga", "Ga", "O", "O", "O", "O", "O", "O", "Ga", "Ga", "Ga", "O", "O", "O", "Ga", "Ga", "Ga", "O", "O", "O", "O", "O", "O", "Ga", "Ga", "Ga", "O", "O", "O", "Ga", "Ga", "Ga", "O", "O", "O", "Cu", "Cu", "Cu", "Cu", "Cu", "Cu", "Cu", "Cu", "Cu", "Cu", "Cu", "Cu", "Cu", "Cu", "Cu", "Cu", "Cu", "Cu", "Cu", "Cu", "Cu", "Cu", "Cu", "Cu", "Cu", "Cu", "Cu", "Cu", "Cu", "Cu", "Cu", "Cu", "Cu", "Cu", "Cu", "Cu", "Cu", "Cu", "Cu", "Cu", "Cu", "Cu", "Cu", "Cu", "Cu", "Cu", "Cu", "Cu", "Cu", "Cu", "Cu", "Cu", "Cu", "Cu"], "cartesian_positions_angstrom": [[2.567, 8.045, -14.251], [-0.484, 4.005, -14.238], [1.048, 6.054, -14.214], [3.14, 4.771, -14.216], [1.601, 2.675, -14.189], [-2.528, 5.323, -14.175], [0.083, 0.652, -14.168], [0.491, 9.384, -14.17], [-1.013, 7.324, -14.169], [-2.355, 3.476, -12.464], [2.892, 6.512, -12.434], [1.412, 4.432, -12.44], [-2.738, 7.103, -12.396], [-1.213, 9.191, -12.386], [-0.147, 2.513, -12.333], [0.624, 7.579, -12.299], [-0.8, 5.384, -12.245], [0.355, 11.125, -12.206], [-0.018, 6.375, -10.716], [-3.083, 6.257, -10.692], [3.028, 6.249, -10.591], [1.54, 3.422, -10.24], [0.012, 9.531, -10.2], [-1.533, 3.406, -10.204], [0.005, 2.378, -9.916], [-1.526, 8.515, -9.814], [1.514, 8.503, -9.8], [-1.538, 6.606, -9.499], [-0.013, 0.472, -9.481], [1.51, 6.583, -9.478], [-1.516, 4.707, -8.841], [1.497, 4.689, -8.825], [0.006, 10.815, -8.809], [-3.042, 6.758, -8.103], [-0.006, 6.752, -8.099], [3.04, 6.75, -8.069], [-0.002, 4.853, -7.428], [-3.044, 4.855, -7.422], [3.038, 4.856, -7.419], [-0.005, 2.944, -7.11], [-1.52, 9.08, -7.078], [1.519, 9.081, -7.072], [-0.0, 8.089, -6.798], [-3.04, 8.094, -6.799], [3.035, 8.09, -6.786], [-1.521, 5.205, -6.263], [0.0, 11.342, -6.254], [1.514, 5.203, -6.259], [3.039, 7.622, -5.015], [-0.0, 7.62, -5.022], [-3.04, 7.625, -5.024], [-1.519, 4.751, -4.484], [0.0, 10.878, -4.484], [1.519, 4.751, -4.484], [-1.519, 9.885, -4.196], [0.0, 3.757, -4.196], [1.519, 9.885, -4.196], [-1.519, 7.976, -3.866], [0.0, 1.848, -3.866], [1.519, 7.976, -3.866], [-1.519, 6.085, -3.178], [0.0, 12.213, -3.178], [1.519, 6.085, -3.178], [3.038, 8.141, -2.462], [0.0, 8.141, -2.462], [-3.038, 8.141, -2.462], [3.038, 6.251, -1.775], [0.0, 6.251, -1.775], [-3.038, 6.251, -1.775], [3.038, 4.341, -1.445], [0.0, 4.341, -1.445], [-3.038, 4.341, -1.445], [-1.519, 3.348, -1.156], [0.0, 9.476, -1.156], [1.519, 3.348, -1.156], [-1.519, 6.604, -0.616], [0.0, 0.476, -0.616], [1.519, 6.604, -0.616], [-1.519, 2.88, 0.616], [0.0, 9.008, 0.616], [1.519, 2.88, 0.616], [-1.519, 6.136, 1.156], [0.0, 0.008, 1.156], [1.519, 6.136, 1.156], [3.038, 5.143, 1.445], [0.0, 5.143, 1.445], [-3.038, 5.143, 1.445], [-1.519, 9.361, 1.775], [0.0, 3.233, 1.775], [1.519, 9.361, 1.775], [-1.519, 7.471, 2.462], [0.0, 1.343, 2.462], [1.519, 7.471, 2.462], [-1.519, 3.399, 3.178], [0.0, 9.527, 3.178], [1.519, 3.399, 3.178], [3.038, 7.636, 3.866], [0.0, 7.636, 3.866], [-3.038, 7.636, 3.866], [3.038, 5.727, 4.196], [0.0, 5.727, 4.196], [-3.038, 5.727, 4.196], [-1.519, 4.734, 4.484], [0.0, 10.861, 4.484], [1.519, 4.734, 4.484], [-1.52, 7.993, 5.014], [0.001, 1.862, 5.023], [1.519, 7.995, 5.021], [-1.518, 4.282, 6.264], [0.004, 10.411, 6.259], [1.517, 4.272, 6.254], [-1.517, 7.528, 6.786], [0.001, 1.396, 6.799], [1.519, 7.528, 6.798], [-0.001, 6.537, 7.072], [3.038, 6.538, 7.078], [-3.034, 6.546, 7.11], [3.037, 4.634, 7.417], [0.005, 4.636, 7.421], [-3.037, 4.637, 7.428], [-1.522, 8.869, 8.066], [1.524, 8.866, 8.098], [0.002, 2.732, 8.101], [1.511, 4.805, 8.806], [0.02, 10.931, 8.822], [-1.526, 4.785, 8.84], [0.006, 9.036, 9.476], [1.53, 2.892, 9.479], [-1.504, 2.887, 9.498], [0.001, 7.117, 9.799], [3.042, 7.106, 9.813], [-3.046, 7.116, 9.917], [1.504, 6.09, 10.196], [-1.509, 6.085, 10.203], [-0.024, 12.199, 10.237], [-1.512, 9.372, 10.586], [0.041, 3.238, 10.688], [1.534, 9.247, 10.714], [1.152, 4.508, 12.204], [-2.252, 4.115, 12.244], [0.881, 8.049, 12.298], [-2.895, 7.006, 12.33], [2.722, 6.441, 12.382], [-0.311, 2.404, 12.395], [-1.378, 9.138, 12.431], [0.105, 11.213, 12.442], [-0.697, 6.023, 12.465], [2.52, 8.31, 14.165], [1.016, 6.251, 14.167], [1.43, 2.734, 14.164], [-0.522, 4.183, 14.173], [-0.088, 0.712, 14.188], [0.464, 9.586, 14.209], [2.931, 4.743, 14.214], [-2.562, 5.508, 14.232], [-1.055, 7.596, 14.242], [2.738, 6.53, 16.017], [-0.301, 2.442, 16.032], [-2.315, 3.821, 16.04], [0.189, 11.279, 16.027], [1.204, 4.479, 16.02], [-0.785, 5.868, 16.029], [-2.847, 7.198, 16.032], [0.733, 7.903, 16.039], [-1.326, 9.241, 16.07], [2.49, 8.233, 17.856], [-0.555, 4.143, 17.862], [-2.576, 5.509, 17.864], [-0.054, 0.724, 17.854], [0.972, 6.185, 17.857], [-1.06, 7.542, 17.862], [1.463, 2.774, 17.863], [0.461, 9.589, 17.864], [2.981, 4.823, 17.866], [-2.322, 3.808, 19.696], [-0.8, 5.836, 19.683], [-2.837, 7.198, 19.685], [-0.309, 2.426, 19.693], [0.719, 7.884, 19.687], [-1.315, 9.245, 19.687], [1.209, 4.473, 19.693], [0.2, 11.278, 19.686], [2.736, 6.516, 19.688], [-2.564, 5.508, 21.524], [-1.049, 7.546, 21.479], [1.447, 2.754, 21.511], [-0.557, 4.127, 21.534], [0.472, 9.589, 21.518], [2.966, 4.79, 21.521], [0.976, 6.178, 21.532], [-0.062, 0.708, 21.51], [2.482, 8.215, 21.52]]}}, {"contact_face": "(311)", "contact_strains_percent": [0.7, -0.4], "area_angstrom2": 74.5, "formula": "Cu84Ga64O96", "electron_barrier_eV": 1.37, "hole_barrier_eV": 2.82, "interface_energy_J_per_m2": 2.12, "k_mesh": [4, 4, 1], "largest_force_eV_per_angstrom": 0.105, "relaxation_settled": true, "thickest_mixed_layer_angstrom": 0.0, "contact_atoms": 84, "contact_atoms_over_3.6_angstrom_from_the_semiconductors": 56, "structure_from_the_learned_potential": {"lattice_angstrom": [[4.557, 6.128, 0.0], [-7.596, 6.128, 0.0], [3.027, -1.426, 35.831]], "species": ["Cu", "Cu", "Cu", "Cu", "Cu", "Cu", "Cu", "Cu", "Cu", "Cu", "Cu", "Cu", "Cu", "Cu", "Cu", "Cu", "Cu", "Cu", "Cu", "Cu", "Cu", "Cu", "Cu", "Cu", "Cu", "Cu", "Cu", "Cu", "O", "O", "O", "O", "Ga", "Ga", "Ga", "Ga", "O", "O", "O", "O", "Ga", "Ga", "Ga", "Ga", "O", "O", "O", "O", "O", "O", "O", "O", "Ga", "Ga", "Ga", "Ga", "O", "O", "O", "O", "Ga", "Ga", "Ga", "Ga", "O", "O", "O", "O", "O", "O", "O", "O", "Ga", "Ga", "Ga", "Ga", "O", "O", "O", "O", "Ga", "Ga", "Ga", "Ga", "O", "O", "O", "O", "O", "O", "O", "O", "Ga", "Ga", "Ga", "Ga", "O", "O", "O", "O", "Ga", "Ga", "Ga", "Ga", "O", "O", "O", "O", "O", "O", "O", "O", "Ga", "Ga", "Ga", "Ga", "O", "O", "O", "O", "Ga", "Ga", "Ga", "Ga", "O", "O", "O", "O", "O", "O", "O", "O", "Ga", "Ga", "Ga", "Ga", "O", "O", "O", "O", "Ga", "Ga", "Ga", "Ga", "O", "O", "O", "O", "O", "O", "O", "O", "Ga", "Ga", "Ga", "Ga", "O", "O", "O", "O", "Ga", "Ga", "Ga", "Ga", "O", "O", "O", "O", "O", "O", "O", "O", "Ga", "Ga", "Ga", "Ga", "O", "O", "O", "O", "Ga", "Ga", "Ga", "Ga", "O", "O", "O", "O", "Cu", "Cu", "Cu", "Cu", "Cu", "Cu", "Cu", "Cu", "Cu", "Cu", "Cu", "Cu", "Cu", "Cu", "Cu", "Cu", "Cu", "Cu", "Cu", "Cu", "Cu", "Cu", "Cu", "Cu", "Cu", "Cu", "Cu", "Cu", "Cu", "Cu", "Cu", "Cu", "Cu", "Cu", "Cu", "Cu", "Cu", "Cu", "Cu", "Cu", "Cu", "Cu", "Cu", "Cu", "Cu", "Cu", "Cu", "Cu", "Cu", "Cu", "Cu", "Cu", "Cu", "Cu", "Cu", "Cu"], "cartesian_positions_angstrom": [[0.381, 7.782, -15.26], [-1.785, 2.52, -15.264], [0.594, 3.384, -15.234], [-2.047, 6.906, -15.205], [2.953, 4.263, -15.203], [-2.234, 11.283, -15.165], [-4.413, 6.044, -15.123], [2.202, 6.402, -14.235], [-0.173, 5.519, -14.227], [0.034, 1.156, -14.188], [-2.805, 9.03, -14.148], [-0.37, 9.961, -14.156], [-2.525, 4.704, -14.165], [-5.192, 8.141, -14.128], [-0.922, 7.705, -13.164], [-3.13, 2.505, -13.134], [-3.58, 11.173, -13.054], [-0.768, 3.282, -13.071], [1.573, 4.14, -12.978], [-5.73, 5.946, -12.916], [-3.262, 6.862, -12.908], [0.9, 6.393, -12.232], [-1.342, 1.078, -12.182], [-1.664, 9.84, -12.109], [-4.141, 9.04, -12.087], [1.046, 1.915, -12.022], [-3.791, 4.614, -12.024], [-1.385, 5.322, -11.998], [-3.081, 6.264, -10.841], [-6.09, 6.42, -10.822], [-0.043, 6.161, -10.61], [3.043, 6.22, -10.598], [-1.543, 3.416, -10.319], [1.587, 3.53, -10.253], [-0.022, 9.452, -10.176], [-2.94, 9.529, -10.071], [0.033, 2.45, -9.97], [1.53, 8.475, -9.902], [-4.514, 8.538, -9.855], [-1.493, 8.42, -9.718], [-4.584, 6.58, -9.588], [0.021, 0.488, -9.5], [-1.553, 6.542, -9.45], [1.537, 6.596, -9.412], [-4.586, 4.694, -8.866], [-1.569, 4.658, -8.865], [1.542, 4.694, -8.816], [-2.999, 10.849, -8.796], [-6.071, 6.774, -8.151], [-3.066, 6.734, -8.144], [3.058, 6.76, -8.073], [0.006, 6.721, -8.074], [-3.057, 4.829, -7.439], [-1.51, 10.986, -7.408], [-0.005, 4.833, -7.41], [3.053, 4.859, -7.385], [0.002, 2.938, -7.136], [-3.058, 2.928, -7.122], [-4.542, 9.072, -7.115], [-1.527, 9.068, -7.076], [-6.069, 8.09, -6.812], [-3.04, 8.059, -6.8], [-0.013, 8.071, -6.779], [-1.522, 1.974, -6.784], [-3.024, 11.365, -6.254], [-4.556, 5.223, -6.271], [1.519, 5.203, -6.262], [-1.533, 5.192, -6.279], [-0.0, 7.596, -5.018], [-1.521, 1.491, -5.025], [-3.039, 7.595, -5.03], [-6.076, 7.62, -5.04], [-3.038, 10.878, -4.484], [-4.557, 4.751, -4.484], [1.519, 4.751, -4.484], [-1.519, 4.751, -4.484], [0.0, 3.757, -4.196], [-4.557, 9.885, -4.196], [-3.038, 3.757, -4.196], [-1.519, 9.885, -4.196], [0.0, 1.848, -3.866], [-4.557, 7.976, -3.866], [1.519, 7.976, -3.866], [-1.519, 7.976, -3.866], [-3.038, 12.213, -3.178], [-4.557, 6.085, -3.178], [1.519, 6.085, -3.178], [-1.519, 6.085, -3.178], [0.0, 8.141, -2.462], [-1.519, 2.013, -2.462], [-3.038, 8.141, -2.462], [-6.076, 8.141, -2.462], [0.0, 6.251, -1.775], [3.038, 6.251, -1.775], [-3.038, 6.251, -1.775], [-6.076, 6.251, -1.775], [0.0, 4.341, -1.445], [3.038, 4.341, -1.445], [-3.038, 4.341, -1.445], [-1.519, 10.469, -1.445], [0.0, 9.476, -1.156], [-1.519, 3.348, -1.156], [-3.038, 9.476, -1.156], [1.519, 3.348, -1.156], [0.0, 0.476, -0.616], [-4.557, 6.604, -0.616], [1.519, 6.604, -0.616], [-1.519, 6.604, -0.616], [0.0, 9.008, 0.616], [-1.519, 2.88, 0.616], [-3.038, 9.008, 0.616], [1.519, 2.88, 0.616], [0.0, 0.008, 1.156], [-4.557, 6.136, 1.156], [1.519, 6.136, 1.156], [-1.519, 6.136, 1.156], [0.0, 5.143, 1.445], [3.038, 5.143, 1.445], [-3.038, 5.143, 1.445], [-6.076, 5.143, 1.445], [0.0, 3.233, 1.775], [-4.557, 9.361, 1.775], [-3.038, 3.233, 1.775], [-1.519, 9.361, 1.775], [0.0, 1.343, 2.462], [-4.557, 7.471, 2.462], [1.519, 7.471, 2.462], [-1.519, 7.471, 2.462], [0.0, 9.527, 3.178], [-1.519, 3.399, 3.178], [-3.038, 9.527, 3.178], [1.519, 3.399, 3.178], [0.0, 7.636, 3.866], [-1.519, 1.509, 3.866], [-3.038, 7.636, 3.866], [-6.076, 7.636, 3.866], [0.0, 5.727, 4.196], [3.038, 5.727, 4.196], [-3.038, 5.727, 4.196], [-6.076, 5.727, 4.196], [-4.557, 4.734, 4.484], [-1.519, 4.734, 4.484], [-3.038, 10.861, 4.484], [1.519, 4.734, 4.484], [0.001, 1.89, 5.018], [-4.556, 8.018, 5.03], [1.521, 7.995, 5.024], [-1.519, 7.993, 5.04], [-4.571, 4.249, 6.254], [-1.519, 4.282, 6.262], [-3.041, 10.392, 6.272], [1.534, 4.294, 6.279], [1.524, 7.51, 6.783], [0.014, 1.414, 6.779], [-4.554, 7.554, 6.8], [-1.526, 7.523, 6.811], [-6.068, 6.544, 7.074], [-3.053, 6.541, 7.115], [3.06, 6.556, 7.12], [-0.001, 6.547, 7.134], [-3.054, 4.625, 7.384], [0.004, 4.652, 7.409], [-1.529, 10.754, 7.408], [3.056, 4.656, 7.441], [-3.058, 2.724, 8.07], [-0.007, 2.764, 8.073], [-4.531, 8.878, 8.144], [-1.526, 8.838, 8.151], [-4.599, 4.764, 8.796], [-1.542, 4.791, 8.814], [1.566, 4.826, 8.868], [-3.012, 10.918, 8.868], [-1.539, 2.888, 9.411], [1.55, 2.941, 9.449], [-0.022, 8.996, 9.498], [-3.012, 9.033, 9.59], [-6.1, 7.19, 9.716], [-3.08, 7.072, 9.854], [3.028, 7.137, 9.899], [-0.03, 7.035, 9.962], [-4.653, 6.083, 10.07], [-7.573, 6.162, 10.175], [-1.581, 5.958, 10.247], [1.545, 6.071, 10.321], [-3.044, 3.263, 10.596], [0.04, 3.321, 10.608], [-1.505, 9.187, 10.822], [-4.515, 9.342, 10.843], [1.396, 4.161, 11.996], [-1.035, 7.565, 12.02], [-3.791, 11.002, 12.031], [-3.443, 6.575, 12.077], [-5.923, 5.774, 12.109], [1.351, 8.409, 12.183], [-0.887, 3.087, 12.233], [-4.324, 8.751, 12.906], [-1.855, 9.664, 12.91], [-1.565, 5.341, 12.977], [0.778, 6.2, 13.064], [-4.004, 4.441, 13.051], [3.139, 6.979, 13.132], [0.934, 1.777, 13.166], [-2.394, 7.47, 14.123], [2.536, 4.779, 14.165], [-4.777, 6.582, 14.146], [-2.657, 11.776, 14.158], [-0.024, 8.326, 14.186], [0.185, 3.964, 14.226], [-2.19, 3.08, 14.234], [-3.172, 9.566, 15.12], [-0.794, 10.455, 15.162], [-2.942, 5.22, 15.201], [-5.537, 8.706, 15.206], [-0.583, 6.099, 15.23], [1.795, 6.962, 15.261], [-0.369, 1.702, 15.26], [3.634, 5.598, 16.305], [-3.522, 2.998, 16.346], [-6.11, 6.478, 16.28], [-1.134, 3.873, 16.358], [-3.708, 7.361, 16.291], [1.25, 4.741, 16.343], [-1.344, 8.246, 16.314], [-2.106, 10.384, 17.321], [-1.684, 1.641, 17.398], [-4.279, 5.135, 17.344], [0.719, 2.513, 17.36], [-1.896, 6.016, 17.378], [-4.481, 9.51, 17.329], [0.483, 6.895, 17.401], [-0.279, 9.05, 18.485], [-7.431, 6.417, 18.432], [-2.451, 3.801, 18.508], [-5.04, 7.29, 18.427], [-0.076, 4.676, 18.501], [-2.66, 8.17, 18.451], [2.319, 5.544, 18.472], [1.554, 7.707, 19.549], [-5.592, 5.059, 19.483], [-0.596, 2.459, 19.526], [-3.213, 5.939, 19.514], [1.788, 3.316, 19.486], [-0.849, 6.825, 19.538], [-3.423, 10.313, 19.471]]}, "structure_relaxed_in_r2scan": {"lattice_angstrom": [[4.557, 6.128, 0.0], [-7.596, 6.128, 0.0], [3.028, -1.431, 35.917]], "species": ["Cu", "Cu", "Cu", "Cu", "Cu", "Cu", "Cu", "Cu", "Cu", "Cu", "Cu", "Cu", "Cu", "Cu", "Cu", "Cu", "Cu", "Cu", "Cu", "Cu", "Cu", "Cu", "Cu", "Cu", "Cu", "Cu", "Cu", "Cu", "O", "O", "O", "O", "Ga", "Ga", "Ga", "Ga", "O", "O", "O", "O", "Ga", "Ga", "Ga", "Ga", "O", "O", "O", "O", "O", "O", "O", "O", "Ga", "Ga", "Ga", "Ga", "O", "O", "O", "O", "Ga", "Ga", "Ga", "Ga", "O", "O", "O", "O", "O", "O", "O", "O", "Ga", "Ga", "Ga", "Ga", "O", "O", "O", "O", "Ga", "Ga", "Ga", "Ga", "O", "O", "O", "O", "O", "O", "O", "O", "Ga", "Ga", "Ga", "Ga", "O", "O", "O", "O", "Ga", "Ga", "Ga", "Ga", "O", "O", "O", "O", "O", "O", "O", "O", "Ga", "Ga", "Ga", "Ga", "O", "O", "O", "O", "Ga", "Ga", "Ga", "Ga", "O", "O", "O", "O", "O", "O", "O", "O", "Ga", "Ga", "Ga", "Ga", "O", "O", "O", "O", "Ga", "Ga", "Ga", "Ga", "O", "O", "O", "O", "O", "O", "O", "O", "Ga", "Ga", "Ga", "Ga", "O", "O", "O", "O", "Ga", "Ga", "Ga", "Ga", "O", "O", "O", "O", "O", "O", "O", "O", "Ga", "Ga", "Ga", "Ga", "O", "O", "O", "O", "Ga", "Ga", "Ga", "Ga", "O", "O", "O", "O", "Cu", "Cu", "Cu", "Cu", "Cu", "Cu", "Cu", "Cu", "Cu", "Cu", "Cu", "Cu", "Cu", "Cu", "Cu", "Cu", "Cu", "Cu", "Cu", "Cu", "Cu", "Cu", "Cu", "Cu", "Cu", "Cu", "Cu", "Cu", "Cu", "Cu", "Cu", "Cu", "Cu", "Cu", "Cu", "Cu", "Cu", "Cu", "Cu", "Cu", "Cu", "Cu", "Cu", "Cu", "Cu", "Cu", "Cu", "Cu", "Cu", "Cu", "Cu", "Cu", "Cu", "Cu", "Cu", "Cu"], "cartesian_positions_angstrom": [[0.392, 7.782, -15.306], [-1.78, 2.518, -15.295], [0.598, 3.379, -15.258], [-2.032, 6.901, -15.247], [2.96, 4.257, -15.243], [-2.215, 11.273, -15.204], [-4.393, 6.047, -15.145], [2.202, 6.394, -14.257], [-0.154, 5.519, -14.256], [0.044, 1.142, -14.212], [-2.794, 9.017, -14.187], [-0.356, 9.962, -14.18], [-2.504, 4.707, -14.176], [-5.186, 8.137, -14.15], [-0.914, 7.694, -13.212], [-3.12, 2.49, -13.153], [-3.552, 11.165, -13.112], [-0.762, 3.254, -13.085], [1.571, 4.148, -12.986], [-5.707, 5.95, -12.928], [-3.248, 6.857, -12.905], [0.89, 6.412, -12.234], [-1.329, 1.035, -12.201], [-1.647, 9.83, -12.138], [-4.137, 9.045, -12.129], [1.064, 1.903, -12.043], [-3.733, 4.594, -12.025], [-1.332, 5.296, -12.012], [-3.079, 6.26, -10.821], [-6.094, 6.423, -10.795], [-0.042, 6.18, -10.602], [3.03, 6.261, -10.575], [-1.563, 3.424, -10.319], [1.595, 3.513, -10.259], [-0.037, 9.467, -10.175], [-2.948, 9.535, -10.097], [0.019, 2.451, -9.987], [1.516, 8.49, -9.86], [-4.512, 8.528, -9.825], [-1.5, 8.429, -9.696], [-4.586, 6.59, -9.594], [0.019, 0.497, -9.507], [-1.564, 6.556, -9.462], [1.529, 6.61, -9.408], [-4.588, 4.709, -8.837], [-1.56, 4.673, -8.841], [1.54, 4.695, -8.81], [-3.007, 10.854, -8.788], [-6.082, 6.784, -8.135], [-3.06, 6.74, -8.123], [3.048, 6.769, -8.057], [0.008, 6.731, -8.061], [-3.058, 4.848, -7.441], [-1.514, 11.005, -7.416], [-0.007, 4.845, -7.421], [3.052, 4.871, -7.399], [-0.002, 2.949, -7.12], [-3.059, 2.95, -7.087], [-4.545, 9.086, -7.085], [-1.526, 9.088, -7.047], [-6.071, 8.102, -6.813], [-3.039, 8.075, -6.806], [-0.014, 8.086, -6.783], [-1.526, 1.986, -6.784], [-3.029, 11.364, -6.245], [-4.559, 5.228, -6.258], [1.518, 5.198, -6.256], [-1.531, 5.195, -6.266], [-0.0, 7.612, -5.013], [-1.52, 1.504, -5.017], [-3.039, 7.615, -5.025], [-6.078, 7.635, -5.033], [-3.038, 10.878, -4.484], [-4.557, 4.751, -4.484], [1.519, 4.751, -4.484], [-1.519, 4.751, -4.484], [0.0, 3.757, -4.196], [-4.557, 9.885, -4.196], [-3.038, 3.757, -4.196], [-1.519, 9.885, -4.196], [0.0, 1.848, -3.866], [-4.557, 7.976, -3.866], [1.519, 7.976, -3.866], [-1.519, 7.976, -3.866], [-3.038, 12.213, -3.178], [-4.557, 6.085, -3.178], [1.519, 6.085, -3.178], [-1.519, 6.085, -3.178], [0.0, 8.141, -2.462], [-1.519, 2.013, -2.462], [-3.038, 8.141, -2.462], [-6.076, 8.141, -2.462], [0.0, 6.251, -1.775], [3.038, 6.251, -1.775], [-3.038, 6.251, -1.775], [-6.076, 6.251, -1.775], [0.0, 4.341, -1.445], [3.038, 4.341, -1.445], [-3.038, 4.341, -1.445], [-1.519, 10.469, -1.445], [0.0, 9.476, -1.156], [-1.519, 3.348, -1.156], [-3.038, 9.476, -1.156], [1.519, 3.348, -1.156], [0.0, 0.476, -0.616], [-4.557, 6.604, -0.616], [1.519, 6.604, -0.616], [-1.519, 6.604, -0.616], [0.0, 9.008, 0.616], [-1.519, 2.88, 0.616], [-3.038, 9.008, 0.616], [1.519, 2.88, 0.616], [0.0, 0.008, 1.156], [-4.557, 6.136, 1.156], [1.519, 6.136, 1.156], [-1.519, 6.136, 1.156], [0.0, 5.143, 1.445], [3.038, 5.143, 1.445], [-3.038, 5.143, 1.445], [-6.076, 5.143, 1.445], [0.0, 3.233, 1.775], [-4.557, 9.361, 1.775], [-3.038, 3.233, 1.775], [-1.519, 9.361, 1.775], [0.0, 1.343, 2.462], [-4.557, 7.471, 2.462], [1.519, 7.471, 2.462], [-1.519, 7.471, 2.462], [0.0, 9.527, 3.178], [-1.519, 3.399, 3.178], [-3.038, 9.527, 3.178], [1.519, 3.399, 3.178], [0.0, 7.636, 3.866], [-1.519, 1.509, 3.866], [-3.038, 7.636, 3.866], [-6.076, 7.636, 3.866], [0.0, 5.727, 4.196], [3.038, 5.727, 4.196], [-3.038, 5.727, 4.196], [-6.076, 5.727, 4.196], [-4.557, 4.734, 4.484], [-1.519, 4.734, 4.484], [-3.038, 10.861, 4.484], [1.519, 4.734, 4.484], [0.0, 1.872, 5.012], [-4.557, 7.997, 5.024], [1.521, 7.98, 5.017], [-1.518, 7.977, 5.033], [-4.566, 4.248, 6.244], [-1.517, 4.285, 6.255], [-3.036, 10.384, 6.257], [1.532, 4.289, 6.266], [1.527, 7.498, 6.783], [0.015, 1.398, 6.782], [-4.556, 7.537, 6.805], [-1.524, 7.51, 6.813], [-6.069, 6.523, 7.045], [-3.05, 6.526, 7.084], [3.06, 6.534, 7.086], [0.002, 6.534, 7.119], [-3.051, 4.613, 7.397], [0.007, 4.639, 7.42], [-1.524, 10.735, 7.414], [3.059, 4.636, 7.44], [-3.047, 2.715, 8.055], [-0.007, 2.753, 8.059], [-4.535, 8.871, 8.122], [-1.512, 8.828, 8.134], [-4.587, 4.758, 8.786], [-1.539, 4.789, 8.808], [1.562, 4.811, 8.839], [-3.006, 10.903, 8.835], [-1.528, 2.874, 9.406], [1.565, 2.928, 9.459], [-0.017, 8.987, 9.505], [-3.008, 9.022, 9.592], [-6.094, 7.183, 9.693], [-3.082, 7.084, 9.823], [3.044, 7.122, 9.858], [-0.018, 7.033, 9.985], [-4.646, 6.077, 10.094], [-7.556, 6.146, 10.173], [-1.593, 5.969, 10.257], [1.564, 6.06, 10.318], [-3.029, 3.225, 10.572], [0.044, 3.305, 10.598], [-1.5, 9.189, 10.793], [-4.515, 9.351, 10.818], [1.341, 4.185, 12.008], [-1.056, 7.579, 12.038], [-3.854, 11.016, 12.023], [-3.451, 6.567, 12.123], [-5.942, 5.781, 12.134], [1.337, 8.446, 12.196], [-0.882, 3.071, 12.23], [-4.34, 8.754, 12.901], [-1.881, 9.659, 12.921], [-1.564, 5.334, 12.98], [0.77, 6.228, 13.078], [-4.036, 4.446, 13.104], [3.128, 6.992, 13.146], [0.922, 1.789, 13.206], [-2.401, 7.474, 14.143], [2.512, 4.776, 14.171], [-4.793, 6.594, 14.181], [-2.674, 11.777, 14.174], [-0.036, 8.341, 14.205], [0.162, 3.964, 14.25], [-2.194, 3.09, 14.251], [-3.194, 9.565, 15.138], [-0.815, 10.466, 15.196], [-2.952, 5.227, 15.236], [-5.556, 8.71, 15.24], [-0.589, 6.104, 15.25], [1.788, 6.966, 15.288], [-0.384, 1.701, 15.299], [3.63, 5.594, 16.325], [-3.525, 3.002, 16.371], [-6.12, 6.48, 16.315], [-1.142, 3.875, 16.393], [-3.713, 7.357, 16.323], [1.244, 4.741, 16.362], [-1.351, 8.242, 16.344], [-2.112, 10.377, 17.359], [-1.69, 1.641, 17.439], [-4.285, 5.134, 17.392], [0.714, 2.516, 17.408], [-1.898, 6.015, 17.415], [-4.489, 9.503, 17.37], [0.477, 6.894, 17.436], [-0.273, 9.046, 18.518], [-7.426, 6.412, 18.471], [-2.447, 3.804, 18.55], [-5.035, 7.287, 18.473], [-0.07, 4.678, 18.539], [-2.66, 8.165, 18.494], [2.323, 5.537, 18.501], [1.561, 7.7, 19.595], [-5.591, 5.051, 19.539], [-0.592, 2.459, 19.585], [-3.208, 5.939, 19.566], [1.793, 3.312, 19.548], [-0.845, 6.823, 19.586], [-3.417, 10.306, 19.517]]}}, {"contact_face": "(311)", "contact_strains_percent": [0.7, -0.4], "area_angstrom2": 74.5, "formula": "Cu84Ga64O96", "electron_barrier_eV": 1.45, "hole_barrier_eV": 2.74, "interface_energy_J_per_m2": 2.15, "k_mesh": [4, 4, 1], "largest_force_eV_per_angstrom": 0.104, "relaxation_settled": true, "thickest_mixed_layer_angstrom": 0.0, "contact_atoms": 84, "contact_atoms_over_3.6_angstrom_from_the_semiconductors": 54, "structure_from_the_learned_potential": {"lattice_angstrom": [[4.557, 6.128, 0.0], [-7.596, 6.128, 0.0], [-3.383, 2.203, 35.896]], "species": ["Cu", "Cu", "Cu", "Cu", "Cu", "Cu", "Cu", "Cu", "Cu", "Cu", "Cu", "Cu", "Cu", "Cu", "Cu", "Cu", "Cu", "Cu", "Cu", "Cu", "Cu", "Cu", "Cu", "Cu", "Cu", "Cu", "Cu", "Cu", "O", "O", "O", "O", "Ga", "Ga", "Ga", "Ga", "O", "O", "O", "O", "Ga", "Ga", "Ga", "Ga", "O", "O", "O", "O", "O", "O", "O", "O", "Ga", "Ga", "Ga", "Ga", "O", "O", "O", "O", "Ga", "Ga", "Ga", "Ga", "O", "O", "O", "O", "O", "O", "O", "O", "Ga", "Ga", "Ga", "Ga", "O", "O", "O", "O", "Ga", "Ga", "Ga", "Ga", "O", "O", "O", "O", "O", "O", "O", "O", "Ga", "Ga", "Ga", "Ga", "O", "O", "O", "O", "Ga", "Ga", "Ga", "Ga", "O", "O", "O", "O", "O", "O", "O", "O", "Ga", "Ga", "Ga", "Ga", "O", "O", "O", "O", "Ga", "Ga", "Ga", "Ga", "O", "O", "O", "O", "O", "O", "O", "O", "Ga", "Ga", "Ga", "Ga", "O", "O", "O", "O", "Ga", "Ga", "Ga", "Ga", "O", "O", "O", "O", "O", "O", "O", "O", "Ga", "Ga", "Ga", "Ga", "O", "O", "O", "O", "Ga", "Ga", "Ga", "Ga", "O", "O", "O", "O", "O", "O", "O", "O", "Ga", "Ga", "Ga", "Ga", "O", "O", "O", "O", "Ga", "Ga", "Ga", "Ga", "O", "O", "O", "O", "Cu", "Cu", "Cu", "Cu", "Cu", "Cu", "Cu", "Cu", "Cu", "Cu", "Cu", "Cu", "Cu", "Cu", "Cu", "Cu", "Cu", "Cu", "Cu", "Cu", "Cu", "Cu", "Cu", "Cu", "Cu", "Cu", "Cu", "Cu", "Cu", "Cu", "Cu", "Cu", "Cu", "Cu", "Cu", "Cu", "Cu", "Cu", "Cu", "Cu", "Cu", "Cu", "Cu", "Cu", "Cu", "Cu", "Cu", "Cu", "Cu", "Cu", "Cu", "Cu", "Cu", "Cu", "Cu", "Cu"], "cartesian_positions_angstrom": [[-6.23, 7.44, -15.271], [1.123, 5.689, -15.267], [3.517, 6.553, -15.264], [-1.451, 9.205, -15.249], [-1.272, 4.812, -15.232], [-3.836, 8.315, -15.229], [-3.614, 3.946, -15.208], [-0.534, 2.641, -14.23], [-0.737, 7.079, -14.218], [1.876, 3.532, -14.209], [1.65, 7.93, -14.197], [-3.272, 10.555, -14.176], [-5.437, 5.292, -14.169], [-3.081, 6.172, -14.16], [0.325, 0.513, -13.174], [2.429, 5.738, -13.154], [0.051, 4.887, -13.136], [-4.913, 7.523, -13.098], [-2.529, 8.49, -13.032], [-0.151, 9.311, -13.036], [-2.224, 3.897, -12.907], [0.548, 7.147, -12.179], [0.754, 2.76, -12.176], [-1.763, 6.234, -12.137], [-4.434, 9.805, -12.119], [-1.572, 1.688, -12.096], [-4.096, 5.256, -12.006], [-1.969, 10.728, -11.942], [-6.122, 6.237, -10.787], [3.0, 6.372, -10.753], [-3.05, 6.274, -10.655], [-0.021, 6.215, -10.621], [-0.041, 9.538, -10.314], [-1.529, 3.506, -10.292], [-3.028, 9.435, -10.138], [1.663, 3.435, -10.093], [0.046, 2.449, -10.041], [-3.044, 2.431, -9.937], [-1.491, 8.471, -9.821], [-4.53, 8.434, -9.673], [-0.018, 0.441, -9.576], [-4.608, 6.541, -9.494], [1.53, 6.631, -9.475], [-1.512, 6.599, -9.392], [-4.588, 4.671, -8.868], [-1.512, 4.684, -8.849], [-3.065, 10.809, -8.839], [1.553, 4.725, -8.803], [-6.112, 6.742, -8.139], [3.056, 6.78, -8.138], [-3.032, 6.72, -8.072], [0.019, 6.748, -8.071], [-1.536, 10.963, -7.433], [-3.052, 4.831, -7.423], [3.052, 4.859, -7.399], [0.011, 4.848, -7.395], [0.018, 2.935, -7.163], [-3.04, 2.936, -7.127], [-1.536, 9.061, -7.097], [-4.562, 9.075, -7.051], [-6.075, 8.061, -6.801], [-1.51, 1.969, -6.808], [-3.051, 8.068, -6.778], [-0.004, 8.098, -6.781], [-3.035, 11.36, -6.262], [-4.572, 5.199, -6.276], [1.528, 5.229, -6.257], [-1.519, 5.185, -6.272], [-0.0, 7.609, -5.022], [-1.517, 1.499, -5.039], [-3.038, 7.589, -5.015], [-6.08, 7.603, -5.03], [-3.038, 10.878, -4.484], [-4.557, 4.751, -4.484], [1.519, 4.751, -4.484], [-1.519, 4.751, -4.484], [0.0, 3.757, -4.196], [-4.557, 9.885, -4.196], [-3.038, 3.757, -4.196], [-1.519, 9.885, -4.196], [0.0, 1.848, -3.866], [-4.557, 7.976, -3.866], [1.519, 7.976, -3.866], [-1.519, 7.976, -3.866], [-3.038, 12.213, -3.178], [-4.557, 6.085, -3.178], [1.519, 6.085, -3.178], [-1.519, 6.085, -3.178], [0.0, 8.141, -2.462], [-1.519, 2.013, -2.462], [-3.038, 8.141, -2.462], [-6.076, 8.141, -2.462], [0.0, 6.251, -1.775], [3.038, 6.251, -1.775], [-3.038, 6.251, -1.775], [-6.076, 6.251, -1.775], [0.0, 4.341, -1.445], [3.038, 4.341, -1.445], [-3.038, 4.341, -1.445], [-1.519, 10.469, -1.445], [0.0, 9.476, -1.156], [-1.519, 3.348, -1.156], [-3.038, 9.476, -1.156], [1.519, 3.348, -1.156], [0.0, 0.476, -0.616], [-4.557, 6.604, -0.616], [1.519, 6.604, -0.616], [-1.519, 6.604, -0.616], [0.0, 9.008, 0.616], [-1.519, 2.88, 0.616], [-3.038, 9.008, 0.616], [1.519, 2.88, 0.616], [0.0, 0.008, 1.156], [-4.557, 6.136, 1.156], [1.519, 6.136, 1.156], [-1.519, 6.136, 1.156], [0.0, 5.143, 1.445], [3.038, 5.143, 1.445], [-3.038, 5.143, 1.445], [-6.076, 5.143, 1.445], [0.0, 3.233, 1.775], [-4.557, 9.361, 1.775], [-3.038, 3.233, 1.775], [-1.519, 9.361, 1.775], [0.0, 1.343, 2.462], [-4.557, 7.471, 2.462], [1.519, 7.471, 2.462], [-1.519, 7.471, 2.462], [0.0, 9.527, 3.178], [-1.519, 3.399, 3.178], [-3.038, 9.527, 3.178], [1.519, 3.399, 3.178], [0.0, 7.636, 3.866], [-1.519, 1.509, 3.866], [-3.038, 7.636, 3.866], [-6.076, 7.636, 3.866], [0.0, 5.727, 4.196], [3.038, 5.727, 4.196], [-3.038, 5.727, 4.196], [-6.076, 5.727, 4.196], [-4.557, 4.734, 4.484], [-1.519, 4.734, 4.484], [-3.038, 10.861, 4.484], [1.519, 4.734, 4.484], [-0.002, 1.859, 5.039], [-4.557, 8.003, 5.023], [1.523, 8.011, 5.029], [-1.519, 8.024, 5.016], [-4.543, 4.288, 6.277], [-1.523, 4.256, 6.264], [-3.039, 10.428, 6.272], [1.51, 4.257, 6.258], [-4.551, 7.513, 6.781], [-1.505, 7.545, 6.778], [-0.009, 1.389, 6.808], [1.519, 7.551, 6.8], [0.006, 6.537, 7.051], [-3.019, 6.552, 7.1], [-6.075, 6.549, 7.126], [3.021, 6.549, 7.159], [3.026, 4.636, 7.396], [-0.014, 4.625, 7.4], [-1.507, 10.782, 7.421], [-3.022, 4.65, 7.434], [-4.575, 8.863, 8.07], [-1.527, 8.894, 8.072], [-3.004, 2.742, 8.136], [-0.018, 2.705, 8.138], [1.482, 4.761, 8.802], [-1.494, 4.803, 8.842], [-3.049, 10.928, 8.848], [-4.529, 4.815, 8.867], [-3.05, 9.013, 9.394], [1.506, 2.855, 9.477], [0.049, 9.071, 9.485], [-1.503, 2.913, 9.578], [-0.027, 7.179, 9.671], [-3.062, 7.14, 9.832], [-6.07, 7.05, 9.938], [2.994, 7.034, 10.032], [1.378, 6.053, 10.091], [-1.523, 6.176, 10.142], [-3.03, 12.106, 10.289], [-4.517, 6.075, 10.314], [-4.541, 9.395, 10.619], [-1.505, 9.348, 10.649], [0.037, 3.105, 10.756], [-2.999, 3.244, 10.785], [-2.546, 4.862, 11.953], [-4.978, 4.206, 12.004], [0.096, 1.652, 12.094], [-0.09, 5.786, 12.114], [-2.741, 9.332, 12.153], [2.334, 6.697, 12.163], [-5.061, 8.451, 12.182], [-6.849, 5.565, 12.899], [-4.368, 6.282, 13.029], [-1.983, 7.095, 13.041], [0.403, 8.066, 13.088], [3.037, 4.573, 13.128], [0.652, 3.729, 13.156], [-1.796, 2.817, 13.182], [-1.424, 9.414, 14.167], [-3.634, 4.168, 14.169], [-1.241, 5.032, 14.18], [-6.164, 7.66, 14.195], [1.208, 5.932, 14.203], [3.617, 6.816, 14.226], [-3.776, 8.509, 14.223], [-5.457, 5.516, 15.206], [-0.674, 7.274, 15.228], [-3.238, 10.776, 15.231], [-3.064, 6.382, 15.249], [1.962, 3.774, 15.265], [-0.432, 2.906, 15.268], [1.717, 8.148, 15.272], [2.516, 6.001, 16.358], [-2.491, 8.617, 16.351], [0.109, 5.135, 16.331], [-4.88, 7.739, 16.353], [-2.289, 4.242, 16.344], [0.344, 0.747, 16.357], [-0.123, 9.498, 16.337], [0.654, 7.347, 17.406], [-4.327, 9.975, 17.396], [-1.731, 6.469, 17.4], [0.88, 2.976, 17.403], [-4.129, 5.592, 17.39], [-1.504, 2.097, 17.412], [-1.949, 10.851, 17.389], [-1.178, 8.688, 18.495], [1.433, 5.195, 18.495], [-3.568, 7.817, 18.5], [-0.952, 4.317, 18.492], [-5.947, 6.941, 18.508], [-3.352, 3.438, 18.488], [3.828, 6.072, 18.506], [-3.017, 10.053, 19.544], [-0.406, 6.529, 19.564], [2.193, 3.046, 19.547], [-2.815, 5.663, 19.536], [-0.175, 2.166, 19.563], [-5.202, 4.788, 19.539], [1.99, 7.42, 19.556]]}, "structure_relaxed_in_r2scan": {"lattice_angstrom": [[4.557, 6.128, 0.0], [-7.596, 6.128, 0.0], [-3.421, 2.174, 35.986]], "species": ["Cu", "Cu", "Cu", "Cu", "Cu", "Cu", "Cu", "Cu", "Cu", "Cu", "Cu", "Cu", "Cu", "Cu", "Cu", "Cu", "Cu", "Cu", "Cu", "Cu", "Cu", "Cu", "Cu", "Cu", "Cu", "Cu", "Cu", "Cu", "O", "O", "O", "O", "Ga", "Ga", "Ga", "Ga", "O", "O", "O", "O", "Ga", "Ga", "Ga", "Ga", "O", "O", "O", "O", "O", "O", "O", "O", "Ga", "Ga", "Ga", "Ga", "O", "O", "O", "O", "Ga", "Ga", "Ga", "Ga", "O", "O", "O", "O", "O", "O", "O", "O", "Ga", "Ga", "Ga", "Ga", "O", "O", "O", "O", "Ga", "Ga", "Ga", "Ga", "O", "O", "O", "O", "O", "O", "O", "O", "Ga", "Ga", "Ga", "Ga", "O", "O", "O", "O", "Ga", "Ga", "Ga", "Ga", "O", "O", "O", "O", "O", "O", "O", "O", "Ga", "Ga", "Ga", "Ga", "O", "O", "O", "O", "Ga", "Ga", "Ga", "Ga", "O", "O", "O", "O", "O", "O", "O", "O", "Ga", "Ga", "Ga", "Ga", "O", "O", "O", "O", "Ga", "Ga", "Ga", "Ga", "O", "O", "O", "O", "O", "O", "O", "O", "Ga", "Ga", "Ga", "Ga", "O", "O", "O", "O", "Ga", "Ga", "Ga", "Ga", "O", "O", "O", "O", "O", "O", "O", "O", "Ga", "Ga", "Ga", "Ga", "O", "O", "O", "O", "Ga", "Ga", "Ga", "Ga", "O", "O", "O", "O", "Cu", "Cu", "Cu", "Cu", "Cu", "Cu", "Cu", "Cu", "Cu", "Cu", "Cu", "Cu", "Cu", "Cu", "Cu", "Cu", "Cu", "Cu", "Cu", "Cu", "Cu", "Cu", "Cu", "Cu", "Cu", "Cu", "Cu", "Cu", "Cu", "Cu", "Cu", "Cu", "Cu", "Cu", "Cu", "Cu", "Cu", "Cu", "Cu", "Cu", "Cu", "Cu", "Cu", "Cu", "Cu", "Cu", "Cu", "Cu", "Cu", "Cu", "Cu", "Cu", "Cu", "Cu", "Cu", "Cu"], "cartesian_positions_angstrom": [[-6.216, 7.465, -15.314], [1.118, 5.707, -15.32], [3.516, 6.575, -15.32], [-1.436, 9.227, -15.29], [-1.268, 4.824, -15.265], [-3.818, 8.339, -15.286], [-3.601, 3.962, -15.241], [-0.538, 2.653, -14.258], [-0.724, 7.099, -14.234], [1.891, 3.56, -14.262], [1.652, 7.938, -14.22], [-3.262, 10.582, -14.227], [-5.421, 5.312, -14.195], [-3.067, 6.2, -14.189], [0.332, 0.521, -13.236], [2.44, 5.765, -13.21], [0.069, 4.922, -13.172], [-4.906, 7.538, -13.16], [-2.527, 8.52, -13.086], [-0.135, 9.32, -13.051], [-2.194, 3.9, -12.892], [0.576, 7.152, -12.184], [0.769, 2.778, -12.239], [-1.76, 6.279, -12.154], [-4.428, 9.835, -12.16], [-1.516, 1.678, -12.112], [-4.073, 5.277, -12.033], [-1.951, 10.759, -11.969], [-6.115, 6.198, -10.727], [2.996, 6.395, -10.722], [-3.044, 6.263, -10.645], [-0.038, 6.248, -10.62], [-0.044, 9.552, -10.308], [-1.521, 3.461, -10.28], [-3.041, 9.454, -10.161], [1.643, 3.424, -10.12], [0.047, 2.424, -9.968], [-3.065, 2.43, -9.919], [-1.501, 8.487, -9.821], [-4.532, 8.438, -9.68], [-0.019, 0.445, -9.572], [-4.611, 6.55, -9.496], [1.523, 6.629, -9.484], [-1.519, 6.607, -9.398], [-4.576, 4.677, -8.837], [-1.51, 4.678, -8.841], [-3.07, 10.811, -8.814], [1.543, 4.722, -8.803], [-6.106, 6.744, -8.113], [3.041, 6.778, -8.115], [-3.026, 6.728, -8.064], [0.009, 6.752, -8.065], [-1.536, 10.977, -7.436], [-3.051, 4.837, -7.431], [3.049, 4.87, -7.411], [0.009, 4.851, -7.411], [0.012, 2.943, -7.123], [-3.041, 2.943, -7.101], [-1.535, 9.075, -7.077], [-4.564, 9.085, -7.036], [-6.075, 8.072, -6.802], [-1.513, 1.97, -6.804], [-3.051, 8.082, -6.785], [-0.007, 8.104, -6.786], [-3.038, 11.356, -6.252], [-4.568, 5.198, -6.265], [1.523, 5.221, -6.253], [-1.519, 5.182, -6.266], [-0.001, 7.623, -5.017], [-1.518, 1.506, -5.028], [-3.038, 7.609, -5.013], [-6.079, 7.618, -5.022], [-3.038, 10.878, -4.484], [-4.557, 4.751, -4.484], [1.519, 4.751, -4.484], [-1.519, 4.751, -4.484], [0.0, 3.757, -4.196], [-4.557, 9.885, -4.196], [-3.038, 3.757, -4.196], [-1.519, 9.885, -4.196], [0.0, 1.848, -3.866], [-4.557, 7.976, -3.866], [1.519, 7.976, -3.866], [-1.519, 7.976, -3.866], [-3.038, 12.213, -3.178], [-4.557, 6.085, -3.178], [1.519, 6.085, -3.178], [-1.519, 6.085, -3.178], [0.0, 8.141, -2.462], [-1.519, 2.013, -2.462], [-3.038, 8.141, -2.462], [-6.076, 8.141, -2.462], [0.0, 6.251, -1.775], [3.038, 6.251, -1.775], [-3.038, 6.251, -1.775], [-6.076, 6.251, -1.775], [0.0, 4.341, -1.445], [3.038, 4.341, -1.445], [-3.038, 4.341, -1.445], [-1.519, 10.469, -1.445], [0.0, 9.476, -1.156], [-1.519, 3.348, -1.156], [-3.038, 9.476, -1.156], [1.519, 3.348, -1.156], [0.0, 0.476, -0.616], [-4.557, 6.604, -0.616], [1.519, 6.604, -0.616], [-1.519, 6.604, -0.616], [0.0, 9.008, 0.616], [-1.519, 2.88, 0.616], [-3.038, 9.008, 0.616], [1.519, 2.88, 0.616], [0.0, 0.008, 1.156], [-4.557, 6.136, 1.156], [1.519, 6.136, 1.156], [-1.519, 6.136, 1.156], [0.0, 5.143, 1.445], [3.038, 5.143, 1.445], [-3.038, 5.143, 1.445], [-6.076, 5.143, 1.445], [0.0, 3.233, 1.775], [-4.557, 9.361, 1.775], [-3.038, 3.233, 1.775], [-1.519, 9.361, 1.775], [0.0, 1.343, 2.462], [-4.557, 7.471, 2.462], [1.519, 7.471, 2.462], [-1.519, 7.471, 2.462], [0.0, 9.527, 3.178], [-1.519, 3.399, 3.178], [-3.038, 9.527, 3.178], [1.519, 3.399, 3.178], [0.0, 7.636, 3.866], [-1.519, 1.509, 3.866], [-3.038, 7.636, 3.866], [-6.076, 7.636, 3.866], [0.0, 5.727, 4.196], [3.038, 5.727, 4.196], [-3.038, 5.727, 4.196], [-6.076, 5.727, 4.196], [-4.557, 4.734, 4.484], [-1.519, 4.734, 4.484], [-3.038, 10.861, 4.484], [1.519, 4.734, 4.484], [-0.001, 1.851, 5.027], [-4.556, 7.989, 5.017], [1.522, 7.994, 5.021], [-1.519, 8.003, 5.013], [-4.545, 4.287, 6.265], [-1.518, 4.257, 6.252], [-3.036, 10.428, 6.264], [1.517, 4.261, 6.251], [-4.549, 7.507, 6.785], [-1.505, 7.53, 6.784], [-0.004, 1.386, 6.804], [1.52, 7.539, 6.8], [0.008, 6.526, 7.034], [-3.02, 6.537, 7.077], [-6.072, 6.54, 7.1], [3.029, 6.539, 7.12], [3.031, 4.631, 7.409], [-0.008, 4.614, 7.41], [-1.505, 10.774, 7.429], [-3.018, 4.636, 7.436], [-4.562, 8.858, 8.063], [-1.528, 8.884, 8.063], [-3.006, 2.74, 8.11], [-0.0, 2.706, 8.114], [1.498, 4.762, 8.798], [-1.482, 4.8, 8.814], [-3.043, 10.933, 8.838], [-4.534, 4.808, 8.835], [-3.035, 9.005, 9.398], [1.52, 2.855, 9.483], [0.059, 9.061, 9.486], [-1.494, 2.91, 9.571], [-0.02, 7.174, 9.677], [-3.048, 7.124, 9.826], [-6.046, 7.052, 9.916], [2.997, 7.061, 9.959], [1.402, 6.061, 10.115], [-1.507, 6.157, 10.163], [-3.033, 12.15, 10.273], [-4.508, 6.059, 10.307], [-4.517, 9.367, 10.613], [-1.502, 9.354, 10.638], [0.048, 3.086, 10.721], [-2.998, 3.284, 10.725], [-2.562, 4.838, 11.971], [-4.994, 4.192, 12.025], [0.044, 1.666, 12.106], [-0.092, 5.761, 12.152], [-2.744, 9.306, 12.162], [2.319, 6.689, 12.224], [-5.085, 8.451, 12.18], [-6.871, 5.57, 12.883], [-4.379, 6.279, 13.043], [-1.983, 7.074, 13.083], [0.401, 8.059, 13.148], [3.021, 4.548, 13.162], [0.647, 3.707, 13.204], [-1.801, 2.819, 13.233], [-1.436, 9.395, 14.187], [-3.644, 4.157, 14.19], [-1.246, 5.014, 14.223], [-6.162, 7.66, 14.214], [1.198, 5.911, 14.25], [3.625, 6.814, 14.248], [-3.785, 8.497, 14.23], [-5.462, 5.508, 15.233], [-0.686, 7.257, 15.278], [-3.238, 10.772, 15.256], [-3.072, 6.369, 15.283], [1.971, 3.763, 15.311], [-0.426, 2.893, 15.315], [1.71, 8.131, 15.307], [2.514, 5.993, 16.386], [-2.508, 8.612, 16.373], [0.096, 5.119, 16.369], [-4.886, 7.731, 16.383], [-2.305, 4.229, 16.372], [0.342, 0.741, 16.391], [-0.13, 9.493, 16.361], [0.644, 7.333, 17.447], [-4.332, 9.965, 17.44], [-1.753, 6.455, 17.445], [0.877, 2.968, 17.461], [-4.146, 5.584, 17.433], [-1.513, 2.092, 17.452], [-1.962, 10.838, 17.428], [-1.206, 8.676, 18.517], [1.424, 5.189, 18.532], [-3.593, 7.807, 18.537], [-0.973, 4.311, 18.532], [-5.964, 6.934, 18.549], [-3.373, 3.423, 18.527], [3.816, 6.06, 18.545], [-3.04, 10.041, 19.596], [-0.425, 6.524, 19.609], [2.179, 3.031, 19.606], [-2.844, 5.65, 19.59], [-0.199, 2.151, 19.619], [-5.23, 4.774, 19.586], [1.976, 7.414, 19.608]]}}], "notes_on_the_results": {"notes": ["the valence edge is the highest level on the k-mesh, without spin–orbit coupling, so the gap and the hole barrier may be a little over this method's converged values"]}, "run_times": ["structure search with the learned potential PET-MAD, 5 runs (176 to 256 atoms): 798 to 1,775 s each on 16 vCPUs (AMD EPYC, Intel Xeon).", "r²SCAN relaxation, 4 runs (192 to 256 atoms): 516 to 935 s each on 16 vCPUs (AMD EPYC, Intel Xeon).", "r²SCAN single point (256 atoms): 1,727 s on 60 vCPUs (Intel Xeon).", "r²SCAN single point (192 atoms): 347 s on 16 vCPUs (AMD EPYC).", "r²SCAN single point, 2 runs (244 atoms): 314 to 374 s each on 60 vCPUs (AMD EPYC, Intel Xeon)."]}